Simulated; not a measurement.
{"series": "Capture at the (+1/0) level of N_As in zinc-blende GaAs, alone and with a neighbouring defect", "what_changes": "the neighbour", "about": "These values are gathered from the members' own records, and the series may have further members that aren't given here. A pair of members is compared in the methods that have both. The methods disagree on it if two put it in opposite orders, each by more than any stated margin, and it's otherwise too close to tell if one is within that margin. Signs are counted likewise. A percentage is null where the mean size is within the margin. Agreement between methods doesn't show that they're right.", "quantities": [{"quantity": "the level above the valence band, in eV", "methods_and_checks": ["DFT, in supercells of 120 to 224 sites, with the screened hybrid HSE06, r²SCAN with 1/ε∞ of exact exchange (DD-r²SCAN), the middle-range hybrid HISS and plain r²SCAN. Each has its own band edges and its own curves, along the line between the two charges' minima. A small v is a vacancy. HSE06's levels passed their lab check, missing 55 measured ones, mostly in Si, Ge and GaN, by 0.13 eV on average (10% of the gap), while HISS's and r²SCAN's failed it. HSE06's differences within a host missed by 0.14 eV, nearly their own mean size, its only three in oxides were about 0.4 eV too shallow, and no gate oxide or silicon nitride was checked."], "members": [{"member": "N_As–v_As", "note": "0 is never the stable charge.", "HSE06": 0.81, "DD-r²SCAN": 0.75, "HISS": 1.02}, {"member": "N_As–H_i", "HSE06": 1.01, "DD-r²SCAN": 0.93, "HISS": 1.19, "r²SCAN": 0.72}, {"member": "N_As–O_As", "note": "0 is never the stable charge.", "HSE06": 0.92, "DD-r²SCAN": 0.85, "HISS": 1.11, "r²SCAN": 0.64}, {"member": "N_As–Si_Ga", "note": "0 is never the stable charge. Its own record has further notes.", "HSE06": 1.24, "DD-r²SCAN": 1.21, "HISS": 1.53, "r²SCAN": 0.94}, {"member": "Ga_As–N_As", "note": "Its own record has further notes.", "DD-r²SCAN": 0.14, "r²SCAN": 0.01}, {"member": "N_As–Sn_Ga", "note": "Its own record has further notes.", "HSE06": 1.02, "DD-r²SCAN": 0.96, "HISS": 1.22, "r²SCAN": 0.75}]}, {"quantity": "the mean of the two charges' relaxation energies, in eV", "methods_and_checks": ["DFT, in supercells of 120 to 224 sites, with the screened hybrid HSE06, r²SCAN with 1/ε∞ of exact exchange (DD-r²SCAN), the middle-range hybrid HISS and plain r²SCAN. Each has its own band edges and its own curves, along the line between the two charges' minima. A small v is a vacancy. These missed their lab check: 20 in HSE06, mostly in GaN, were too large by 0.17 eV on average (53% of their mean), as an offset and not a factor, though changes within a host were good to 28%."], "members": [{"member": "N_As–v_As", "note": "0 is never the stable charge."}, {"member": "N_As–H_i"}, {"member": "N_As–O_As", "note": "0 is never the stable charge. HSE06's, DD-r²SCAN's, HISS's and r²SCAN's rest on an extended curve."}, {"member": "N_As–Si_Ga", "note": "0 is never the stable charge. Its own record has further notes."}, {"member": "Ga_As–N_As", "note": "Its own record has further notes. DD-r²SCAN's rests on an extended curve."}, {"member": "N_As–Sn_Ga", "note": "Its own record has further notes."}]}, {"quantity": "the classical barrier to capturing an electron, in eV, where the level is in the gap and the curves give one under 2.5", "methods_and_checks": ["DFT, in supercells of 120 to 224 sites, with the screened hybrid HSE06, r²SCAN with 1/ε∞ of exact exchange (DD-r²SCAN), the middle-range hybrid HISS and plain r²SCAN. Each has its own band edges and its own curves, along the line between the two charges' minima. A small v is a vacancy. These missed their lab check: half of 16 in HSE06 were 0.12 to 2.3 eV where the measured activation energy is under 0.09, so a high one doesn't show that the real capture is slow."], "members": [{"member": "N_As–v_As", "note": "0 is never the stable charge. HSE06's, DD-r²SCAN's, HISS's and r²SCAN's rest on an extended curve.", "HSE06": 0.0, "DD-r²SCAN": 0.0, "HISS": 0.01, "r²SCAN": 0.0}, {"member": "N_As–H_i", "note": "DD-r²SCAN's rests on an extended curve.", "HSE06": 0.0, "DD-r²SCAN": 0.0, "r²SCAN": 0.01}, {"member": "N_As–O_As", "note": "0 is never the stable charge. HSE06's, DD-r²SCAN's, HISS's and r²SCAN's rest on an extended curve.", "HSE06": 0.0, "DD-r²SCAN": 0.0, "HISS": 0.0, "r²SCAN": 0.01}, {"member": "N_As–Si_Ga", "note": "0 is never the stable charge. Its own record has further notes.", "HSE06": 0.01, "DD-r²SCAN": 0.03, "r²SCAN": 0.01}, {"member": "Ga_As–N_As", "note": "Its own record has further notes. HSE06's and DD-r²SCAN's rest on an extended curve."}, {"member": "N_As–Sn_Ga", "note": "Its own record has further notes. HSE06's, DD-r²SCAN's, HISS's and r²SCAN's rest on an extended curve.", "HSE06": 0.05, "DD-r²SCAN": 0.09, "r²SCAN": 0.01}]}, {"quantity": "the classical barrier to capturing a hole, in eV, where the level is in the gap and the curves give one under 2.5", "methods_and_checks": ["DFT, in supercells of 120 to 224 sites, with the screened hybrid HSE06, r²SCAN with 1/ε∞ of exact exchange (DD-r²SCAN), the middle-range hybrid HISS and plain r²SCAN. Each has its own band edges and its own curves, along the line between the two charges' minima. A small v is a vacancy. These missed their lab check: half of 16 in HSE06 were 0.12 to 2.3 eV where the measured activation energy is under 0.09, so a high one doesn't show that the real capture is slow."], "members": [{"member": "N_As–v_As", "note": "0 is never the stable charge.", "DD-r²SCAN": 0.08, "r²SCAN": 0.01}, {"member": "N_As–H_i", "note": "DD-r²SCAN's and r²SCAN's rest on an extended curve.", "r²SCAN": 0.08}, {"member": "N_As–O_As", "note": "0 is never the stable charge. DD-r²SCAN's and r²SCAN's rest on an extended curve.", "DD-r²SCAN": 0.05, "r²SCAN": 0.01}, {"member": "N_As–Si_Ga", "note": "0 is never the stable charge. Its own record has further notes. HSE06's is over 2.5. DD-r²SCAN's and r²SCAN's rest on an extended curve."}, {"member": "Ga_As–N_As", "note": "Its own record has further notes. HSE06's and DD-r²SCAN's rest on an extended curve.", "HSE06": 0.0, "DD-r²SCAN": 0.0, "HISS": 0.0, "r²SCAN": 0.02}, {"member": "N_As–Sn_Ga", "note": "Its own record has further notes. HSE06's, DD-r²SCAN's and HISS's rest on an extended curve."}]}]}